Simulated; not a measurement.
{"formula": "HfZrO", "space_group": "P2_1/c", "property": "optical response and colour of a metal", "method": {"name": "r²SCAN", "program": "dft", "known_error": "In our tests on 21 metals, its reflectance near 633 nm missed the measured one by 4 percentage points in the median, but by 19 to 28 in copper, TiN and AuAl₂, and in an earlier test by 38 in VN."}, "notes": ["The spectrum is that of independent particles, without local fields or spin–orbit coupling. The free electrons' damping isn't calculated, but taken as 0.1 eV. The transitions between bands are smeared by 0.1 eV, and their lifetimes, which would smooth peaks and dips, are left out.", "A reflectance is a flat surface's at normal incidence, and the colour is that of its mirror reflection in daylight. They and ε are means over polarisations. The film is free-standing and has that mean ε, and the sunlight is AM1.5G. The sphere is far smaller than the wavelength, and a value for a range is a mean over photon energy.", "The lowest plasmon is taken as the first energy at which ε₁ rises through zero with an ε₂ under 2, or under 5 if that zero is sharp. The strongest peak of energy loss can lie far higher. Over 8 eV ε₁ often grazes zero, so the plasmon can be many eV wide, and another zero could have counted. Its energy hasn't been tested against measurement."], "structure": {"cell": {"a": 6.029, "b": 5.729, "c": 6.027, "beta": 116.17}, "sites": [["Hf", "4e", 0.1298, 0.1611, 0.3695], ["Zr", "4e", 0.3687, 0.6588, 0.631], ["O", "4e", 0.244, 0.0021, 0.7456]], "relaxed_in": "r²SCAN", "starting_structure": "a calculated one from the Alexandria database"}, "values": {"unscreened_plasma_energy_of_free_electrons_eV": 2.98, "least_unscreened_plasma_energy_over_polarisations_eV": 2.38, "polarisation_of_plasmon_and_onset": "in the direction in which the crystal conducts best", "lowest_plasmon_eV": 14.87, "interband_onset_eV": null, "reflectance_percent": {"450 nm": 42, "550 nm": 44, "633 nm": 48, "650 nm": 48}, "permittivity_at_633_nm": {"ε1": 4.3, "ε2": 16}, "interband_ε2": {"0.5 eV": 42, "0.75 eV": 30, "1 eV": 25, "1.25 eV": 19, "1.5 eV": 17, "2 eV": 15, "3 eV": 12, "5 eV": 9.6}, "colour_CIELAB": {"L*": 72, "a*": 2, "b*": 3, "C*": 3}, "sunlight_absorbed_by_an_opaque_piece_percent": 51, "daylight_through_a_10_nm_film_percent": 31, "width_of_hyperbolic_range_eV": 0.0, "absorption_of_a_small_sphere_in_water_um2_per_um3": {"400 to 700 nm": 15, "700 to 1350 nm": 5.6}, "mean_interband_ε2_from_800_to_2500_nm": 26}, "ground_state": {"method": "r²SCAN", "program": "dft", "energy_above_hull_meV_per_atom": 37, "magnetic_order": "none"}, "notes_on_the_results": {"notes": ["The free electrons' plasma energy is 2.98 eV (3.6 at 31° from a, 2.8 along b and 2.4 at 57° from c). The plasmon is given for light polarised in the direction in which the crystal conducts best. That polarisation's ε₁ first rises through zero at 2.14 eV, but with an ε₂ of 13 that is too damped to count as a plasmon. The lowest zero that is sharp, or has little loss, is the plasmon at 14.87 eV.", "For light polarised in the direction in which the crystal conducts best, the ε₂ of the transitions between bands is already over 1 at 0.3 eV, the lowest energy that is looked at, so no onset is given. A clear window, in which it stays under 1 just above the plasmon, is looked for only where the plasmon lies under 5 eV.", "At 633 nm, by axis, ε is −1.4 + 14i at 31° from c, 4.2 + 16i along b and 10 + 18i at 57° from a. Depending on the polarisation, the reflectance runs from 47 to 49%, a contrast of 3 points by the unrounded values.", "The absorption of a small sphere of it in water has no strong, clear peak between 0.5 and 5 eV, but rises to 54 μm² per μm³ by 5 eV. The sphere's plasmon needs ε₁ near −3.5 and a small ε₂.", "From 0.52 eV to 2.14 eV, ε₁ is negative for one polarisation and positive for another, and that is the widest of several such stretches. But to count as hyperbolic it has to be larger in size than ε₂ in both, and no such range is 0.05 eV wide. Within that stretch it comes nearest at 1.52 eV, where ε is −8.3 + 19i at 32° from a and 14 + 13i at 58° from c.", "The remaining notes are on the crystal's structure and ground state.", "Another structure of this formula, one from Alexandria in space group P2_1/c too but with its atoms arranged differently, lies 14 meV per atom below the crystal."]}, "run_times": {"this_property": ["r²SCAN single point with independent-particle optics (12 atoms, 336 k-points, 168-point k-mesh for the optics, 187 bands, k·p interpolation between the k-points): 63 s on 16 vCPUs (AMD EPYC)."]}}